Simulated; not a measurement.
{"formula": "DyHoO2Te", "space_group": "P2_1/m", "property": "relaxed structure and formation energy", "method": {"name": "r²SCAN", "program": "our DFT code", "known_error": "On compounds of trivalent lanthanides with 4f in the core in our tests, it missed measured volumes by 1.5% and five formation enthalpies by 0.1 eV per atom on average. Its competing phases and elements may have used any of our builds. Put on one zero, their energies agreed within 0.13 meV per atom in nine of ten, but about one magnetic run in fifty ended in another state."}, "notes": ["A learned potential took the relaxation's first steps, and DFT finished it. No distortion of lower symmetry was looked for, except any that an order of spins or orbitals brings, so the crystal may be unstable against one.", "The values with spin–orbit coupling rest on a further run, with no atom moved. All the others leave it out. In our tests on six compounds, our DFT code and VASP differed by 0.01 eV per atom on average in the coupling's effect on the formation energy.", "The hull is built from a list of measured and predicted phases of these elements, in the same method. Most of those were relaxed by a learned potential and then loosely by DFT, which in a few left the potential's cell as it was.", "A label such as O1 counts that element's sites, in the structure's order.", "Our list of phases has no other structure of this formula, so none was compared.", "Dy and Ho are calculated as trivalent, with their 4f electrons held in the core, so those moments and levels are left out. Their PAW files are pslibrary's, regenerated with an added f projector that was set by agreement with VASP.", "Holding 4f in the core leaves false steps in formation energy from one lanthanide to the next. In our tests against measurement, and relative to La₂O₃, the sesquioxides in plain r²SCAN are bound too weakly by 0.4 eV for each Pr, 0.25 for Nd and 0.1 for Sm, and too strongly by up to 0.1 for Tb to Er and 0.2 for Tm. Gd's and Lu's, with 4f in the valence, are 0.15 and 0.2 too weak on that scale. The steps are smaller in alloys. The energy above the hull mostly cancels these steps. A frozen 4f shell overstates the lanthanides' contraction. In our r²SCAN tests against measured cells, insulators' volumes were typically 2% too large with Pr or Nd and 1 to 2% too small with Dy to Tm, against 0.5% too large with Y, La or Lu.", "The gap in r²SCAN is usually too narrow, but the 4f levels that are left out, above all Pr's and Tb's, can really lie inside a wide gap, and make the real one narrower still.", "With spin–orbit coupling a gap in r²SCAN is usually too narrow, so it needn't be nearer the real one than the gap without.", "Its values with spin–orbit coupling are our DFT code's without it, plus the changes that VASP finds in r²SCAN, since our DFT code can't add it with our PAW files that hold 4f electrons in the core."], "structure": {"cell": {"a": 6.74, "b": 4.039, "c": 7.683, "beta": 106.46}, "sites": [["Dy", "2e", 0.1675, 0.25, 0.4213], ["Ho", "2e", 0.1617, 0.25, 0.9114], ["O", "2e", 0.9814, 0.25, 0.6233], ["O", "2e", 0.9928, 0.25, 0.1206], ["Te", "2e", 0.5474, 0.25, 0.2594]], "relaxed_in": "r²SCAN", "before_relaxation": {"source": "a calculated one from the Alexandria database", "space_group": "P2_1/m", "cell": {"a": 6.781, "b": 4.065, "c": 7.73, "beta": 106.44}, "sites": [["Dy", "2e", 0.1681, 0.25, 0.4218], ["Ho", "2e", 0.1616, 0.25, 0.911], ["O", "2e", 0.9807, 0.25, 0.6228], ["O", "2e", 0.9933, 0.25, 0.121], ["Te", "2e", 0.5476, 0.25, 0.259]]}}, "values": {"formation_energy_eV_per_atom": -3.311, "energy_above_hull_meV_per_atom": 0, "band_gap_eV": 2.26, "gap_is_direct": false, "least_direct_gap_eV": 2.88, "density_g_per_cm3": 8.06, "volume_Å3_per_atom": 20.06, "magnetic_order_without_4f_moments": "none", "formation_energy_with_spin_orbit_eV_per_atom": -3.297, "band_gap_with_spin_orbit_eV": 2.15, "least_direct_gap_with_spin_orbit_eV": 2.79, "dimensions_of_bonding": 3, "is_polar": false, "nearest_neighbours_Å": {"Ho–O": 2.2, "Dy–O": 2.24, "Dy–Te": 3.15}, "neighbours": {"Dy": "4 O (2 at 2.24, 1 at 2.25 and 1 at 2.28 Å) and 3 Te (1 at 3.15 and 2 at 3.33 Å) [1 more Te at 4.01 Å]", "Ho": "4 O (1 at 2.20, 1 at 2.22 and 2 at 2.25 Å) and 3 Te (1 at 3.16 and 2 at 3.33 Å)", "O1": "1 Ho at 2.20 Å and 3 Dy (2 at 2.24 and 1 at 2.25 Å)", "O2": "3 Ho (1 at 2.22 and 2 at 2.25 Å) and 1 Dy at 2.28 Å", "Te": "3 Dy (1 at 3.15 and 2 at 3.33 Å) and 3 Ho (1 at 3.16 and 2 at 3.33 Å)"}, "shortest_distances_of_other_pairs_Å": {"Dy–Dy": 3.49, "Dy–Ho": 3.51, "Ho–Ho": 3.52}, "lowest_mixture_of_other_formulas": [{"formula": "Dy2O2Te", "space_group": "I4/mmm", "share_of_atoms": 0.5, "formation_energy_eV_per_atom": -3.297, "structure_is_from": "the Materials Project"}, {"formula": "Ho2O2Te", "space_group": "I4/mmm", "share_of_atoms": 0.5, "formation_energy_eV_per_atom": -3.304, "structure_is_from": "the Materials Project"}], "energy_above_that_mixture_meV_per_atom": -11}, "notes_on_the_results": {"notes": ["Through its 4 O and 3 Te, Dy shares a face with 1 Ho, edges with 6 Dy and 3 Ho, and corners with 6 Ho. Through its 4 O and 3 Te, Ho shares a face with 1 Dy, edges with 3 Dy and 6 Ho, and corners with 6 Dy.", "The formation energy is relative to hcp Dy (taken without spin, though weak 5d moments would lower that metal by about 20 meV per atom in r²SCAN with 4f frozen), hcp Ho (taken without spin, though weak 5d moments would lower that metal by about 20 meV per atom in r²SCAN with 4f frozen), O₂ molecules and trigonal Te.", "No moments survive from a start with parallel spins.", "The band gap is indirect, from a point near k = (0.24, 0, −0.1) to a point near k = (0.5, 0.44, −0.5). The least direct gap lies at the zone-boundary point k = (0.5, 0, 0). Here k is in the reciprocal axes of the conventional cell.", "In VASP's r²SCAN, the gap with spin–orbit coupling is 2.15 eV, against 2.26 eV without it. Its band edges weren't searched for again with spin–orbit coupling, so its gap with that may be too wide."]}, "run_times": {"relaxation_and_ground_state": ["The learned potential PET-OMat, first guess at the structure, which DFT may not use (10 atoms): 6 s on 4 vCPUs (Intel Xeon).", "Our DFT code, r²SCAN single point, 2 runs (10 atoms): 22 s (200 k-points) and 23 s (50 k-points, spin-polarised) on 4 vCPUs (Intel Xeon).", "Our DFT code, r²SCAN relaxation (10 atoms, 50 k-points, 5 steps): 16 s on 4 vCPUs (Intel Xeon).", "Our DFT code, r²SCAN single point with band energies (10 atoms, 50 k-points, bands at 112 k-points): 11 s on 16 vCPUs (Intel Xeon).", "Our DFT code, r²SCAN single point with band energies, 2 runs (10 atoms, 50 k-points): 11 s (bands at 47 k-points) and 15 s (bands at 19 k-points) on 4 vCPUs (Intel Xeon)."]}}